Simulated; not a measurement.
{"formula": "BaCaAsI", "space_group": "R3m", "property": "Bader charges", "method": {"name": "r²SCAN+rVV10, with Bader's analysis of the density", "program": "our DFT code", "known_error": "In our tests on over 100 crystals, our DFT code's and VASP's mean charges of an element differed by 0.01 e in the median, and by about 0.3 e at most, in perchlorates, where our DFT code's match a calculation with all the electrons."}, "notes": ["A Bader charge is not an oxidation state: in a salt it's usually smaller, and in an alloy it also counts how the atoms share the space.", "Our own script averages the atoms' charges, and gives any maximum of the density on a bond between two like atoms of a non-metal or metalloid to those atoms.", "The values leave out spin–orbit coupling.", "The remaining notes are on the crystal's structure and ground state.", "The gap in r²SCAN+rVV10 is typically 20 to 30% too narrow, by our tests."], "structure": {"cell": {"a": 4.575, "c": 23.561}, "sites": [["Ba", "3a", 0, 0, 0], ["Ca", "3a", 0, 0, 0.4667], ["As", "3a", 0, 0, 0.7425], ["I", "3a", 0, 0, 0.2261]], "relaxed_in": "r²SCAN+rVV10", "starting_structure": "a calculated one from the Open Quantum Materials Database"}, "values": {"mean_charges_e": {"Ba": 1.32, "Ca": 1.46, "As": -1.94, "I": -0.84}, "mean_basin_volumes_Å3": {"Ba": 29.6, "Ca": 15.6, "As": 45.0, "I": 52.2}}, "ground_state": {"method": "r²SCAN+rVV10", "program": "our DFT code", "energy_above_hull_meV_per_atom": 25, "magnetic_order": "none"}, "run_times": {"this_property": ["Our DFT code, r²SCAN+rVV10 single point with Bader charges (4 atoms, 256 k-points): 22 s on 4 vCPUs (Intel Xeon)."]}}